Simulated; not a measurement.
{"formula": "Ca4Al6O13", "space_group": "I-43m", "property": "a calculation that gave no result", "of": {"calculation": "a search for hops in a learned potential", "settings": {"ion": "O", "by": "interstitial"}}, "method": {"name": "a search for hops in a learned potential, for the crystal as relaxed in r²SCAN", "program": "UPET 0.3.1, and the DFT code"}, "notes": ["The remaining notes are on the crystal's structure and ground state.", "The gap in r²SCAN is typically 20 to 30% too narrow, by our tests."], "caution": "The crystal's structure or ground state is in some doubt; see the notes after the results.", "structure": {"cell": {"a": 8.795}, "sites": [["Ca", "8c", 0.1538, 0.1538, 0.1538], ["Al", "12d", 0.25, 0.5, 0], ["O", "2a", 0, 0, 0], ["O", "24g", 0.1397, 0.1397, 0.4101]], "relaxed_in": "r²SCAN", "starting_structure": "a calculated one from the Materials Project"}, "ground_state": {"method": "r²SCAN", "program": "dft", "energy_above_hull_meV_per_atom": 38, "magnetic_order": "none"}, "notes_on_the_results": {"notes": ["No barrier is given for interstitial O, since the search in the learned potential failed to reach the saddle of a hop that may decide the barrier, and a second search, in PET-OMat, gave no sound path either. So DFT had no sound path to calculate. The search ran in the learned potential PET-MAD, in a supercell of 46 atoms that repeats every 8.8 Å, with the crystal's lattice held. The interstitial and its saddles were then relaxed again in a cell of 184 atoms (15.2 Å), whose energies are given. The potential has no notion of charge. The interstitial is at (0.42, 0.42, 0.42), with 1 O at 1.49 Å. Energies are counted from the interstitial's lowest form. The lowest hops are one in which 2 atoms move together, by 1.22 and 1.22 Å, with its saddle at 0.08 eV; one in which 2 atoms move, but not in step, by 3.52 and 3.49 Å, at 1.58 eV (2.32 in the smaller cell). Of 7 candidate hops, 2 were followed to a saddle. As the potential relaxes them, without DFT, the hops that it followed to a saddle cross the crystal in all three directions at 1.58 eV, which fails a check and may be far off. That figure doesn't count as a value. Halfway along, and roughly relaxed by the potential in the smaller cell, one hop whose saddle wasn't reached lies at 1.51 eV. The search broke down there, so that is no result. Its band had its highest image at 13.96 eV when given up, which is no result either. The search was then repeated with PET-OMat as the potential. As the potential relaxes them, without DFT, the hops that it followed to a saddle cross the crystal in all three directions at 1.76 eV, which fails a check and may be far off. That figure doesn't count as a value. As the potential relaxes it, a form of the interstitial has equivalent places 0.7 Å apart, which the search counts as one. No saddle was sought for the step between them, so if the path needs that step, the barrier may be higher. Every barrier, place, length and energy here, but the perfect crystal's, comes from structures that the learned potential relaxed and DFT didn't. Fixed settings of the search for hops, unless a run says otherwise: BFGS relaxes the defect's forms to 0.015 eV/Å or for 150 steps, whichever comes first. Each hop is first relaxed halfway along, in up to 5 of the roomiest ways past the atoms in between. Only hops that may bear on a barrier, and a few more, get a band, by one of those ways. Another way gets one only if its middle lies below that band's top, so a lower way can be missed. A band starts with 5 to 9 images between its ends, and has springs of 1 eV/Å² and the improved tangent. FIRE moves it to 0.3 eV/Å or for 25 steps, and then, with its top image climbing and looser limits for the others, to 0.04 eV/Å or for 80 steps. A band that passes a resting place is split there. A top image that hasn't settled is then moved on its own, by BFGS. A hop is given up if its ends relax to other places, if over 0.12 eV/Å is left on its top image, or if an atom jumps over 2.2 Å between images. In a larger cell BFGS relaxes each form and saddle to 0.01 eV/Å or for 110 steps, with a saddle kept from moving along its band. Any band still running 120 minutes into the search is stopped, and so is any relaxation at 180 minutes. Within one search, any second potential only recalculates the energies, with no atom moved, and its figures aren't given here.", "The remaining notes are on the crystal's structure and ground state.", "Learned potentials relaxed some other structures of this formula and put them higher, and DFT didn't calculate them, so one may still be lower."]}, "run_times": {"this_calculation": ["The learned potential PET-MAD, relaxations and nudged elastic bands for an interstitial's hops, then single points of the smaller cell in PET-OMat (47 atoms, at least 2 paths, minima and saddles relaxed again with 185 atoms): 48 min on 16 vCPUs (AMD EPYC).", "The learned potential PET-OMat, relaxations and nudged elastic bands for an interstitial's hops, then single points of the smaller cell in PET-MAD (47 atoms, at least 9 paths, minima and saddles relaxed again with 185 atoms): 28 min on 16 vCPUs (AMD EPYC).", "Together these used 20 vCPU-hours."]}}